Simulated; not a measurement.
{"formula": "Tl3Mn2VTe6", "space_group": "C2/m", "property": "band gap", "method": {"name": "HSE06, without phonons or spin–orbit coupling", "program": "dft", "known_error": "In our tests HSE06 left no gap in two magnets that are measured to have one of about 1 eV or more."}, "notes": ["The calculation keeps the crystal's symmetry, so it could miss a gap that needs orbitals or charges to order, or atoms to pair.", "The remaining notes are on the crystal's structure and ground state.", "r²SCAN+rVV10 can give a metal moments that are too large, or that the real one lacks, and can choose the wrong order."], "structure": {"cell": {"a": 7.164, "b": 12.425, "c": 7.965, "beta": 107.39}, "sites": [["Tl", "2a", 0, 0, 0], ["Tl", "4g", 0, 0.3355, 0], ["Mn", "4h", 0, 0.167, 0.5], ["V", "2d", 0, 0.5, 0.5], ["Te", "4i", 0.2326, 0, 0.693], ["Te", "8j", 0.2304, 0.3339, 0.697]], "relaxed_in": "r²SCAN+rVV10", "starting_structure": "a calculated one from the Alexandria database"}, "values": {"band_gap_eV": 0.0}, "ground_state": {"method": "r²SCAN+rVV10", "program": "dft", "energy_above_hull_meV_per_atom": 12, "band_gap_eV": 0.0, "band_gap_with_spin_orbit_eV": 0.0, "magnetic_order": "ferromagnetic"}, "notes_on_the_results": {"notes": ["Neither spin has a gap at the Fermi level in HSE06."]}, "run_times": {"this_property": ["HSE06 single point with band energies (12 atoms, 48 k-points, bands at 11 k-points, spin-polarised): 2.1 min on 16 vCPUs (Intel Xeon).", "HSE06 single point with band energies (12 atoms, 48 k-points, bands at 11 k-points, spin-polarised): 2.1 min on 32 vCPUs (Intel Xeon).", "PBEsol+U single point, 2 runs (12 atoms, 8 k-points, spin-polarised): 10 to 13 s each on 4 vCPUs (Intel Xeon).", "PBEsol+U search for the lowest filling of the orbitals (12 atoms, 8 k-points, spin-polarised, light settings): 23 s on 4 vCPUs (Intel Xeon).", "Together these used 1.8 vCPU-hours."]}}